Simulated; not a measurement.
{"formula": "ScZrZnAl", "space_group": "P4mm", "property": "magnetic moments under pressure", "method": {"name": "r²SCAN, from cells of slightly less and more volume with the shape and atoms relaxed, at 0 K", "program": "dft", "known_error": "In our tests of r²SCAN on three strongly magnetic metals, the net moment's fall with pressure was within 12% of the measured one in two of them, but three times too small in YFe₂, and in 29 crystals whose d ln m/d ln V was 1 or more, another meta-GGA found no magnetic order in half, and typically differed by a factor of two in the rest."}, "caution": "The crystal's structure or ground state is in some doubt; see the notes after the results.", "structure": {"cell": {"a": 3.3, "c": 6.882}, "sites": [["Sc", "1a", 0, 0, 0], ["Zr", "1a", 0, 0, 0.4831], ["Zn", "1b", 0.5, 0.5, 0.233], ["Al", "1b", 0.5, 0.5, 0.7428]], "relaxed_in": "r²SCAN", "starting_structure": "a calculated one from the Alexandria database"}, "values": {"log_moment_slope_with_log_volume": null, "hydrostatic_bulk_modulus_GPa": 96.5}, "ground_state": {"method": "r²SCAN", "program": "dft", "energy_above_hull_meV_per_atom": 52, "magnetic_order": "ferromagnetic", "kind_of_order_is_decided_in_this_method": false}, "notes_on_the_results": {"notes": ["With 2% less and more volume (steps of 0.02 in ln V), and the shape and atoms relaxed, in the same magnetic order, the pressure changes by +2.01 and −1.85 GPa, which is a bulk modulus of 96.5 GPa. Each 1% of volume changes a by 0.31% and c by 0.39%.", "The moments are too weak for a slope, at 0.041 μB per atom. From the squeezed cell to the stretched one, the integral of the spin density's size is 0.036, 0.041 and 0.044 μB per atom.", "The remaining notes are on the crystal's structure and ground state.", "The magnetic order is undecided, since the lowest states are too close to rank with confidence. DFT often gives a metal weak moments that the real one lacks, so this one's may not be real."]}, "run_times": {"this_property": ["r²SCAN relaxation in a fixed cell, 5 runs (4 atoms, 2,744 k-points, spin-polarised): from 14 s (1 step) to 52 s (4 steps) on 16 vCPUs (Intel Xeon), summing to 2.5 min."]}}